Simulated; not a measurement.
{"formula": "Sr2NdTaO6", "space_group": "P2_1/c", "property": "Bader charges", "method": {"name": "r²SCAN, with Bader's analysis of the density", "program": "our DFT code", "known_error": "In our tests on ten compounds of lanthanides with 4f in the core, our DFT code's charge on the lanthanide was 0.03 to 0.08 e higher than VASP's, and no other element's differed by more."}, "notes": ["A Bader charge is not an oxidation state: in a salt it's usually smaller, and in an alloy it also counts how the atoms share the space.", "Our own script averages the atoms' charges, and gives any maximum of the density on a bond between two like atoms of a non-metal or metalloid to those atoms.", "The values leave out spin–orbit coupling.", "The remaining notes are on the crystal's structure and ground state.", "Nd is calculated as trivalent, with its 4f electrons held in the core, so their moment and levels are left out. Its PAW file is pslibrary's, regenerated with an added f projector that was set by agreement with VASP.", "The gap in r²SCAN is usually too narrow, but the 4f levels that are left out, above all Pr's and Tb's, can really lie inside a wide gap, and make the real one narrower still.", "The ground state's values with spin–orbit coupling are our DFT code's without it, plus the changes that VASP finds in r²SCAN, since our DFT code can't add it with our PAW files that hold 4f electrons in the core."], "values": {"mean_charges_e": {"Sr": 1.61, "Nd": 2.17, "Ta": 3.01, "O": -1.4}, "mean_basin_volumes_Å3": {"Sr": 16.8, "Nd": 16.3, "Ta": 9.0, "O": 14.8}}, "structure": {"cell": {"a": 5.871, "b": 6.015, "c": 10.203, "beta": 124.82}, "sites": [["Sr", "4e", 0.2604, 0.0443, 0.7487], ["Nd", "2a", 0, 0, 0], ["Ta", "2d", 0.5, 0, 0.5], ["O", "4e", 0.1772, 0.0352, 0.2722], ["O", "4e", 0.2735, 0.6863, 0.0469], ["O", "4e", 0.3732, 0.2729, 0.555]], "relaxed_in": "r²SCAN", "starting_structure": "a measured one from the Crystallography Open Database"}, "ground_state": {"method": "r²SCAN", "program": "our DFT code", "energy_above_hull_meV_per_atom": 0, "magnetic_order_without_4f_moments": "none"}, "run_times": {"this_property": ["Our DFT code, r²SCAN single point with Bader charges (20 atoms, 140 k-points): 14 s on 16 vCPUs (AMD EPYC)."]}}